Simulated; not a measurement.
{"material": "amorphous SiO₂/largely crystalline HfO₂ with an oxide layer of Hg, at 3.6×10¹⁴ cations/cm²", "family": "thinner and thicker dipole layers between amorphous silica and largely crystalline hafnia", "design": {"dopant": "Hg", "codopant": null, "share": 50, "cations": 4}, "added_cations_1e14_per_cm2": {"Hg": 3.63}, "method": "Learned potentials made this structure. NEP89 quenched the two films, and PET-MAD relaxed them, and then, with every mass set to 25 u, melted the middle of the stack at 5000 K, held it at 3200 K for 4.5 ps, cooled it to 1400 K in 9 ps and then to 100 K, and relaxed it. r²SCAN at 500 eV (PAW, Γ point, dipole correction) then relaxed it for up to 12 steps, towards 0.12 eV/Å. Atoms tagged 0 stayed where the potentials put them, and those tagged 2 moved as one body. The undoped stacks' and crystalline oxides' values were calculated beforehand in the DFT code, with the same PAW files. A threshold shift is the vacuum step of a blank, which is the same stack with a layer of HfO₂, less this stack's. The blank's layer has as many cations as this one. What HSE06 adds to the blank is taken from a blank with eight. No cell was tested for whether bonds still join the silica to the hafnia.", "check_against_measurements": "At this dose the method failed its check. With La, Al and Y, mean shifts from the blank were 0.165 V off, where predicting no shift gives 0.166, though the three came out in the measured order. From the stack with no layer, which wasn't the check's zero, they were 0.05 V off. The measured values were interpolated or scaled from other doses, and the other elements and quantities are unchecked at this one. No measured shift was compared for Hg.", "limits": "There is no silicon channel, gate metal or fixed charge, and the layer was put at the interface by hand. The potentials have no explicit long-range electrostatics. PET-MAD's energies favour large dipoles more than r²SCAN's do, so it probably exaggerates differences between layers. The slab's free faces can set its gap. The melt's height is fixed by an assumed volume for each oxide, which the added thickness mostly repeats.", "note": "This is one small glass. Its step scatters from glass to glass by 0.6 to 1.2 V, depending on the layer, so only the mean of many is a prediction. A state's shares are as the DFT code divides it among the atoms, and another division would give other shares.", "zero_of_the_shifts": "The blank only adds HfO₂ to HfO₂, which should shift nothing, yet its vacuum step lies 0.21 ± 0.05 V from that of the stack with no layer, for an unknown cause. So the zero of these shifts is unsure by about that much, and those from the blank were mostly more negative than the measured ones.", "threshold_shift_of_all_cells_V": {"mean": -0.625, "standard_error": 0.087, "cells": 96, "mean_from_the_stack_with_no_layer": -0.365}, "r2SCAN": {"vacuum_step_hafnia_less_silica_eV": -1.608, "slab_gap_eV": 1.99, "highest_filled_state_shares": {"O": 0.92, "Si": 0.02, "Hf": 0.02, "Hg": 0.04}, "lowest_empty_state_shares": {"O": 0.44, "Si": 0.02, "Hf": 0.04, "Hg": 0.5}, "threshold_shift_V": 0.076, "largest_force_left_eV_per_angstrom": 0.217, "dopants": {"Hg": {"effective_coordination_number": 2.67, "oxygen_bond_angstrom": 2.12, "share_of_its_oxygens_on_Si": 0.6, "share_of_its_oxygens_on_Hf": 0.6}}, "Si_O_Si_bridges": 41, "oxygens_on_one_Si": 14, "O_O_bonds": 0}, "structure_from_the_learned_potentials": {"cell_angstrom": [10.5, 10.5, 28.0], "elements": "O O O O O O Si O Si Si Si O O O O O Si Si Si O O O O O O Si Si Si O O O Si O O O O Si O O O O Si O O O O Si Si O O Si Si O O Si O O O O O Si Si Si Si O O O Si O O O Si O O Hf O O Hf Hf Hf O O O Hf O O O O Hf O O O Hf O O Hf O O O O Hf O Hf O O Hf O O O O O O Hf Hf Hf O Hf Hf O O O Hf Hf O Hf O O O Hf O Hf O O O O O O O O Hf Hf O O Hf Hg O Hg O O O Hg Hg", "tags": "01000110010010111010110110011101111010000110111101110000110000011010101022221112112112212212212122211122122221112211111112221112121121212122221111111111", "positions_angstrom": [[2.609, 7.785, 8.317], [8.351, 1.178, 13.672], [5.663, 5.964, 8.534], [4.306, 8.141, 6.369], [8.296, 1.01, 6.205], [0.74, 7.89, 10.575], [7.092, 2.141, 13.621], [8.242, 5.737, 7.529], [5.286, 4.387, 8.468], [0.117, 4.81, 11.91], [10.488, 8.053, 6.483], [6.395, 3.799, 7.458], [4.27, 3.513, 15.071], [2.153, 3.563, 5.749], [5.527, 3.678, 9.899], [1.479, 9.94, 9.116], [3.002, 4.574, 11.296], [8.825, 5.439, 6.042], [1.263, 8.337, 9.102], [3.838, 4.085, 7.806], [4.966, 1.14, 10.302], [3.884, 5.924, 11.26], [0.274, 1.742, 6.038], [6.284, 2.312, 12.197], [8.569, 8.378, 11.639], [6.728, 1.001, 6.536], [0.624, 3.317, 6.283], [4.925, 8.281, 19.169], [7.596, 7.064, 9.811], [10.061, 0.162, 10.808], [6.477, 1.127, 8.163], [5.81, 0.157, 9.325], [1.72, 4.754, 12.29], [6.798, 9.682, 10.187], [3.817, 3.211, 11.723], [6.797, 8.0, 7.553], [0.988, 3.575, 9.4], [1.538, 8.068, 5.965], [9.853, 0.628, 8.233], [2.889, 5.972, 6.293], [6.051, 10.086, 6.112], [4.777, 6.682, 12.442], [1.134, 1.995, 9.69], [4.785, 4.361, 5.389], [8.467, 9.658, 16.896], [2.36, 4.326, 9.824], [4.715, 2.039, 15.521], [0.366, 0.568, 9.506], [9.567, 6.902, 5.745], [10.382, 4.277, 10.375], [7.152, 8.23, 10.879], [10.122, 7.888, 11.798], [9.976, 4.324, 5.713], [4.895, 9.647, 8.433], [7.15, 6.618, 8.346], [6.222, 2.207, 5.552], [5.023, 1.732, 17.148], [1.607, 2.505, 16.832], [7.487, 4.775, 5.28], [0.604, 3.731, 7.837], [3.409, 4.463, 6.272], [5.507, 8.925, 7.115], [6.265, 3.812, 5.838], [5.172, 2.578, 11.055], [5.824, 7.757, 11.722], [0.049, 7.833, 8.134], [9.873, 3.722, 12.848], [2.859, 7.511, 6.733], [10.042, 6.287, 12.17], [9.984, 9.557, 6.134], [7.348, 3.664, 14.159], [9.77, 0.587, 6.626], [8.896, 3.608, 20.706], [1.904, 8.859, 20.713], [7.147, 10.272, 21.192], [3.647, 1.213, 22.72], [3.56, 0.918, 15.212], [3.822, 10.178, 16.788], [1.739, 3.862, 18.298], [5.398, 2.36, 22.294], [7.332, 10.114, 19.103], [6.078, 1.532, 14.792], [3.652, 8.904, 22.672], [9.787, 8.933, 14.854], [3.73, 7.33, 13.525], [1.9, 6.137, 20.904], [7.15, 6.463, 22.716], [0.167, 7.35, 15.608], [7.148, 5.022, 21.19], [1.899, 3.609, 20.709], [1.737, 5.412, 16.865], [5.402, 3.606, 20.707], [3.648, 10.272, 21.195], [10.433, 10.104, 19.014], [8.898, 8.857, 20.71], [8.899, 8.739, 18.623], [0.15, 6.463, 22.718], [5.397, 0.885, 20.906], [7.149, 1.214, 22.716], [9.373, 4.404, 16.801], [10.316, 6.188, 17.18], [8.48, 7.112, 17.438], [8.898, 2.36, 22.291], [3.65, 3.655, 22.666], [0.096, 4.987, 19.005], [1.901, 7.608, 22.296], [1.899, 0.887, 20.905], [0.148, 1.215, 22.718], [3.651, 6.461, 22.716], [3.662, 4.23, 18.869], [6.197, 7.775, 18.403], [5.654, 6.574, 15.735], [0.149, 10.274, 21.194], [3.649, 5.022, 21.19], [7.12, 0.699, 17.419], [6.344, 4.071, 16.759], [5.849, 4.783, 14.931], [6.86, 7.949, 16.349], [3.596, 7.369, 19.253], [2.975, 8.411, 16.763], [8.854, 1.757, 17.143], [5.4, 7.609, 22.292], [1.899, 2.36, 22.294], [0.148, 8.905, 22.669], [5.631, 3.632, 18.482], [4.171, 9.753, 18.894], [7.216, 4.746, 19.139], [8.899, 0.884, 20.904], [2.038, 8.598, 18.575], [5.397, 8.857, 20.707], [0.33, 0.992, 17.44], [0.288, 7.657, 18.521], [5.4, 6.134, 20.901], [7.958, 8.218, 14.744], [7.146, 8.906, 22.666], [2.124, 0.046, 17.883], [7.149, 3.656, 22.668], [0.258, 10.486, 15.693], [0.146, 3.656, 22.665], [0.149, 5.024, 21.191], [8.9, 7.609, 22.295], [8.9, 6.136, 20.904], [0.142, 2.487, 18.881], [8.822, 3.369, 18.534], [2.796, 6.483, 15.199], [5.637, 5.506, 13.092], [1.508, 1.853, 14.468], [0.122, 8.745, 13.072], [7.054, 2.209, 18.816], [5.8, 9.732, 16.537], [10.256, 1.279, 12.557], [9.595, 3.922, 14.844]]}, "structure_after_r2SCAN": {"cell_angstrom": [10.5, 10.5, 28.0], "elements": "O O O O O O Si O Si Si Si O O O O O Si Si Si O O O O O O Si Si Si O O O Si O O O O Si O O O O Si O O O O Si Si O O Si Si O O Si O O O O O Si Si Si Si O O O Si O O O Si O O Hf O O Hf Hf Hf O O O Hf O O O O Hf O O O Hf O O Hf O O O O Hf O Hf O O Hf O O O O O O Hf Hf Hf O Hf Hf O O O Hf Hf O Hf O O O Hf O Hf O O O O O O O O Hf Hf O O Hf Hg O Hg O O O Hg Hg", "tags": "01000110010010111010110110011101111010000110111101110000110000011010101022221112112112212212212122211122122221112211111112221112121121212122221111111111", "positions_angstrom": [[2.609, 7.785, 8.317], [8.385, 1.606, 13.742], [5.663, 5.964, 8.534], [4.306, 8.141, 6.369], [8.296, 1.01, 6.205], [0.777, 7.801, 10.563], [7.144, 2.612, 13.573], [8.242, 5.737, 7.529], [5.286, 4.387, 8.468], [0.301, 4.792, 11.984], [10.488, 8.053, 6.483], [6.395, 3.799, 7.458], [4.315, 4.054, 15.044], [2.153, 3.563, 5.749], [5.547, 3.682, 9.884], [1.515, 9.914, 9.084], [3.103, 4.625, 11.211], [8.825, 5.439, 6.042], [1.27, 8.308, 9.095], [3.838, 4.085, 7.806], [5.06, 1.124, 10.362], [3.944, 5.989, 11.065], [0.274, 1.742, 6.038], [6.387, 2.477, 12.146], [8.64, 8.338, 11.633], [6.728, 1.001, 6.536], [0.624, 3.317, 6.283], [5.123, 8.742, 18.996], [7.658, 7.055, 9.792], [10.184, -0.021, 10.74], [6.477, 1.127, 8.163], [5.844, 0.145, 9.314], [1.904, 4.879, 12.276], [6.919, 9.713, 10.133], [3.862, 3.237, 11.706], [6.797, 8.0, 7.553], [1.0, 3.562, 9.402], [1.538, 8.068, 5.965], [9.853, 0.628, 8.233], [2.889, 5.972, 6.293], [6.051, 10.086, 6.112], [4.793, 6.772, 12.261], [1.122, 1.977, 9.698], [4.785, 4.361, 5.389], [9.075, 10.335, 16.76], [2.384, 4.295, 9.8], [4.763, 2.587, 15.503], [0.416, 0.543, 9.443], [9.567, 6.902, 5.745], [10.453, 4.234, 10.481], [7.234, 8.243, 10.822], [10.198, 7.837, 11.815], [9.976, 4.324, 5.713], [4.895, 9.647, 8.433], [7.15, 6.618, 8.346], [6.222, 2.207, 5.552], [5.049, 2.197, 17.093], [1.744, 2.967, 16.576], [7.487, 4.775, 5.28], [0.604, 3.731, 7.837], [3.409, 4.463, 6.272], [5.507, 8.925, 7.115], [6.265, 3.812, 5.838], [5.213, 2.602, 11.035], [5.87, 7.844, 11.615], [0.049, 7.833, 8.134], [10.392, 3.593, 13.045], [2.859, 7.511, 6.733], [10.129, 6.234, 12.279], [9.984, 9.557, 6.134], [7.558, 4.133, 13.922], [9.77, 0.587, 6.626], [9.142, 4.062, 20.521], [2.149, 9.313, 20.528], [7.392, 10.727, 21.006], [3.892, 1.667, 22.535], [3.706, 1.415, 15.041], [4.075, 10.59, 16.595], [1.953, 4.257, 18.12], [5.644, 2.814, 22.109], [7.603, 10.543, 18.861], [6.188, 2.161, 14.819], [3.898, 9.358, 22.486], [10.129, 9.429, 14.775], [3.779, 7.482, 13.32], [2.146, 6.591, 20.718], [7.395, 6.918, 22.531], [0.56, 8.003, 15.701], [7.394, 5.477, 21.005], [2.145, 4.064, 20.524], [1.898, 5.831, 16.716], [5.647, 4.06, 20.522], [3.894, 10.726, 21.01], [10.758, 10.567, 18.861], [9.144, 9.311, 20.525], [9.224, 9.26, 18.475], [0.396, 6.918, 22.533], [5.643, 1.34, 20.721], [7.395, 1.668, 22.531], [9.406, 5.017, 16.677], [10.531, 6.669, 17.111], [8.73, 7.7, 17.262], [9.143, 2.815, 22.106], [3.896, 4.109, 22.48], [0.316, 5.386, 18.818], [2.146, 8.062, 22.111], [2.145, 1.341, 20.72], [0.394, 1.669, 22.533], [3.896, 6.916, 22.531], [3.873, 4.658, 18.662], [6.341, 8.243, 18.148], [5.991, 7.048, 15.402], [0.394, 10.728, 21.009], [3.895, 5.477, 21.005], [7.431, 1.18, 17.213], [6.507, 4.44, 16.582], [6.021, 5.198, 14.809], [7.085, 8.41, 16.176], [3.811, 7.827, 19.118], [3.354, 8.789, 16.615], [9.067, 2.376, 16.852], [5.645, 8.063, 22.107], [2.144, 2.814, 22.109], [0.394, 9.359, 22.484], [5.821, 4.039, 18.34], [4.35, 10.218, 18.713], [7.435, 5.178, 18.936], [9.144, 1.338, 20.718], [2.27, 9.044, 18.393], [5.643, 9.312, 20.522], [0.466, 1.414, 17.2], [0.533, 8.062, 18.496], [5.645, 6.589, 20.716], [8.279, 8.841, 14.661], [7.392, 9.36, 22.481], [2.276, 0.418, 17.499], [7.394, 4.111, 22.483], [0.534, 11.242, 15.164], [0.392, 4.11, 22.48], [0.394, 5.478, 21.006], [9.145, 8.063, 22.11], [9.145, 6.59, 20.719], [0.367, 2.874, 18.64], [9.024, 3.86, 18.379], [2.896, 6.777, 15.044], [5.613, 5.565, 12.904], [1.727, 2.428, 14.283], [0.239, 8.793, 12.994], [7.291, 2.627, 18.616], [6.133, 10.254, 16.321], [9.245, 0.886, 12.153], [9.729, 4.199, 14.875]]}, "run_times": ["melt and quench of 2 cells with the learned potential PET-MAD, 64 runs (152 atoms): 1,968 to 5,319 s each on 4 vCPUs (AMD EPYC, Intel Xeon).", "r²SCAN relaxation, 122 runs (152 atoms): 125 to 1,780 s each on 16 vCPUs (AMD EPYC, Intel Xeon).", "HSE06 single point, 4 runs (152 atoms): 335 to 426 s each on 16 vCPUs (AMD EPYC)."]}